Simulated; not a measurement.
{"formula": "Ta", "space_group": "Im-3m", "property": "sound speeds, the Debye temperature, and rough estimates of the thermal conductivity", "method": {"name": "Christoffel's equation for sound, starting from the crystal as relaxed in BLYP", "program": "dft", "run_in": "BLYP", "by_quantity": ["Debye temperature, longitudinal speed of sound, transverse speed of sound: BLYP, from the elastic constants"], "in_general": "The elastic constants, from strained cells in the ground state's own method, give the speeds and the Debye temperature. Cahill's model gives the conductivity of a glass, and Slack's formula a rough one for the crystal, with no scattering calculated and the anharmonicity guessed from Poisson's ratio. In our test on 51 measured crystals, with r²SCAN's elastic constants, Slack's was typically off by a factor of 2.6, either way. The ground state's own program gives the stresses. Our own scripts fit the elastic constants to them, and apply the published formulas."}, "structure": {"cell": {"a": 3.353}, "sites": [["Ta", "2a", 0, 0, 0]], "relaxed_in": "BLYP", "starting_structure": "a measured one from the Crystallography Open Database"}, "values": {"longitudinal_sound_speed_of_a_polycrystal_in_km/s": 3.96, "shear_sound_speed_of_a_polycrystal_in_km/s": 1.78, "Debye_mean_of_the_sound_speeds_in_km/s": 2.0, "highest_sound_speed_in_any_direction_in_km/s": 4.0, "lowest_sound_speed_in_any_direction_in_km/s": 1.67, "acoustic_impedance_of_a_polycrystal_in_MRayl": 63.1, "Debye_temperature_from_the_elastic_constants_in_K": 224, "least_lattice_thermal_conductivity_at_300_K_by_Cahill's_model_in_W/(m_K)": 0.56, "lattice_thermal_conductivity_at_300_K_by_Slack's_formula_in_W/(m_K)": null}, "notes_on_the_results": {"notes": ["Sound, from the elastic constants by the DFT code's BLYP: in a polycrystal 3.96 km/s lengthwise and 1.78 in shear, from a bulk modulus of 183 GPa, a shear modulus of 50.3 GPa and a density of 15.94 g/cm³. Its acoustic impedance is 63.1 MRayl.", "The three waves' speeds in km/s are 3.90, 1.85 and 1.85 along a. Over all directions they range from 1.67 to 4.00.", "Debye temperature: 224 K, from a mean speed of 2.00 km/s, which is over the single crystal's directions and weights the slowest waves most.", "Cahill's model gives 0.56 W/(m K) at 300 K for the conductivity that its lattice would have as a glass, which is roughly the least that it could have.", "In BLYP it is a metal, whose electrons carry and scatter heat, so Slack's estimate is left out."]}, "run_times": {"this_calculation": ["BLYP relaxation in a fixed cell for the elastic constants, 2 runs (1 atom, 28×28×28 k-mesh, 1 step): 9 s each on 4 vCPUs (AMD EPYC)."]}}